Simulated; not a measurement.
{"formula": "Sc4MoRu5", "space_group": "P4/mmm", "property": "orbital make-up of the electronic states", "method": {"name": "r²SCAN, with Löwdin's projections of the states", "program": "our DFT code", "known_error": "In our tests on 61 crystals, our DFT code and VASP agreed within 0.05 eV on a centre and 1 point on a share nine times in ten, but another choice of orbitals often changes a share by 10 to 60% of itself, and typically moves a centre by 0.1 eV, or by 0.3 for an early metal's d and 0.7 for a metal's p."}, "notes": ["Our DFT code projects the states on free atoms' orbitals, made orthogonal by Löwdin's method, and our own script averages over energy, so counts and shares are approximate.", "A shell's centre is the mean energy of the middle 80% of its filled states, over all its element's atoms, and its marks are the means around their 10% and 90% points. Its count includes its share of the bonds, so a formally empty shell has one too.", "Energies are from the Fermi level, and states are counted down to −12 eV, or −17 for Sc 3d and Mo 4d. A shell may have gaps between its marks, so its centre is a mean and needn't be a level. Weight in a distant band can pull a mark far out, and the centre too.", "Densities of states are of both spins, and are converged to about 5%, except beside narrow peaks and in dips. Those at the Fermi level are averaged over about 0.1 eV, so beside a steep edge they take in its tail.", "The rest of the states lies in shells that aren't named, such as most elements' outer s, or in no orbital, as between the atoms. Most metals' empty p shells aren't projected on, so their neighbours' counts and shares take in part of that weight.", "The d shell of Sc is wide enough to take in part of the neighbours' states, so its weight in the filled states and at the Fermi level can be too high."], "values": {"filled_shells": {"Sc 3d": {"electrons_per_atom": 1.8, "centre_eV": -1.94, "lower_mark_eV": -3.4, "upper_mark_eV": -0.5}, "Mo 4d": {"electrons_per_atom": 5.0, "centre_eV": -3.45, "lower_mark_eV": -5.0, "upper_mark_eV": -0.9}, "Ru 4d": {"electrons_per_atom": 7.5, "centre_eV": -2.12, "lower_mark_eV": -3.9, "upper_mark_eV": -0.7}}, "states_at_the_fermi_level_per_eV_per_atom": 0.54, "mean_states_per_eV_per_atom_in_ranges_from_the_fermi_level": {"−1.5 to 0 eV": 1.15, "−0.3 to 0 eV": 0.63, "0 to 0.3 eV": 0.45, "0 to 1.5 eV": 0.62}, "shares_at_the_fermi_level_percent": {"Ru 4d": 43, "Sc 3d": 21, "Mo 4d": 17, "the rest": 19}, "states_at_the_fermi_level_per_eV_per_atom_of_its_element": {"Sc 3d": 0.29, "Mo 4d": 0.9, "Ru 4d": 0.46}}, "structure": {"cell": {"a": 3.155, "c": 16.035}, "sites": [["Sc", "2g", 0, 0, 0.2023], ["Sc", "2g", 0, 0, 0.4001], ["Mo", "1a", 0, 0, 0], ["Ru", "1d", 0.5, 0.5, 0.5], ["Ru", "2h", 0.5, 0.5, 0.0915], ["Ru", "2h", 0.5, 0.5, 0.2968]], "relaxed_in": "r²SCAN", "starting_structure": "a calculated one from the Alexandria database"}, "ground_state": {"method": "r²SCAN", "program": "our DFT code", "energy_above_hull_meV_per_atom": 58, "magnetic_order": "none"}, "notes_on_the_results": {"notes": ["Within 1.5 eV of the Fermi level the density of states, per eV and atom and averaged over about 0.1 eV, is highest (1.67) at the lower end of that range. Within 1.5 eV of the Fermi level it is lowest (0.42) at +0.15 eV."]}, "run_times": {"this_property": ["Our DFT code, r²SCAN single point with density of states (10 atoms, 363 k-points, 1,764-point k-mesh for the density of states): 21 s on 16 vCPUs (AMD EPYC)."]}}